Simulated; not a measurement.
{"formula": "C2H7O8P2Yb", "space_group": "P-1", "property": "electric field gradients and quadrupole couplings", "method": {"name": "r²SCAN+rVV10", "program": "dft", "known_error": "In our tests on 74 crystals, none a known magnet or with a U, 83 quadrupole couplings lay typically 10% from the measured ones, but small ones can be far off, and in four salts with nearly degenerate d orbitals Fe's Mössbauer splittings were mostly 1.6 to 3 times too large."}, "notes": ["The gradients are for atoms at rest. Vzz is the tensor's principal value of largest size. A coupling is the size of eQVzz/h, for the isotope's tabulated quadrupole moment Q (Stone, IAEA, INDC(NDS)-0833, 2021). A site's number counts its element's sites in the structure's order.", "Spin–orbit coupling is left out, which can move the gradients at and beside Yb. In our tests it moved some heavy elements' by next to nothing, and Bi's in Bi₂Se₃ by over half.", "The gradients are those of the magnetic state, whose order, uneven filling of the orbitals or slight distortion can give a site a gradient or an asymmetry that the structure's symmetry forbids. Where it makes a site's atoms differ, the largest is given. An NQR line leaves out the hyperfine field of that order, which would split it.", "Our tests had no ²H. Where water or a CH₃, NH₃ or NH₄ group turns, a measured coupling is an average, and can be far smaller.", "The remaining notes are on the crystal's structure and ground state.", "r²SCAN binds trivalent Yb too weakly, by about 0.6 eV for each Yb atom beyond its usual error, and divalent YbCl₂ by 0.4, in our tests against measurement. It also puts Yb's filled 4f levels too high, which narrows the gap of a compound of divalent Yb or closes it.", "Beside the open 4f shell of trivalent Ce, Eu or Yb, the gap in r²SCAN+rVV10 usually opens at the 4f levels, and was 4 to 8 times too narrow in our tests on five oxides.", "r²SCAN+rVV10 can choose the wrong magnetic order, or give one to a crystal that really has none."], "caution": "Some of these results are doubtful; see the notes after them.", "values": {"sites": {"Yb": {"Vzz_1e21_V_per_m2": null}, "H1": {"Vzz_1e21_V_per_m2": 4.05, "asymmetry": 0.09, "isotope": "2H", "quadrupole_coupling_size_MHz": 0.28, "highest_NQR_line_MHz": 0.216}, "H2": {"Vzz_1e21_V_per_m2": 3.68, "asymmetry": 0.14, "isotope": "2H", "quadrupole_coupling_size_MHz": 0.254, "highest_NQR_line_MHz": 0.2}, "H3": {"Vzz_1e21_V_per_m2": 3.81, "asymmetry": 0.09, "isotope": "2H", "quadrupole_coupling_size_MHz": 0.263, "highest_NQR_line_MHz": 0.203}, "H4": {"Vzz_1e21_V_per_m2": 2.71, "asymmetry": 0.04, "isotope": "2H", "quadrupole_coupling_size_MHz": 0.187, "highest_NQR_line_MHz": 0.143}, "H5": {"Vzz_1e21_V_per_m2": 2.77, "asymmetry": 0.04, "isotope": "2H", "quadrupole_coupling_size_MHz": 0.191, "highest_NQR_line_MHz": 0.145}, "H6": {"Vzz_1e21_V_per_m2": 2.91, "asymmetry": 0.11, "isotope": "2H", "quadrupole_coupling_size_MHz": 0.201, "highest_NQR_line_MHz": 0.157}, "H7": {"Vzz_1e21_V_per_m2": 2.78, "asymmetry": 0.04, "isotope": "2H", "quadrupole_coupling_size_MHz": 0.192, "highest_NQR_line_MHz": 0.146}, "C1": {"Vzz_1e21_V_per_m2": 3.42, "asymmetry": 0.02}, "C2": {"Vzz_1e21_V_per_m2": 1.38, "asymmetry": 0.14}, "P1": {"Vzz_1e21_V_per_m2": 1.87, "asymmetry": 0.55}, "P2": {"Vzz_1e21_V_per_m2": 4.51, "asymmetry": 0.28}, "O1": {"Vzz_1e21_V_per_m2": -17.2, "asymmetry": 0.98, "isotope": "17O", "quadrupole_coupling_size_MHz": 10.6, "highest_NQR_line_MHz": 2.82}, "O2": {"Vzz_1e21_V_per_m2": 8.23, "asymmetry": 0.14, "Vzz_axis": "towards a neighbouring P", "isotope": "17O", "quadrupole_coupling_size_MHz": 5.09, "highest_NQR_line_MHz": 1.52}, "O3": {"Vzz_1e21_V_per_m2": -13.3, "asymmetry": 0.93, "Vzz_axis": "at 88° to the line to its nearest atom, an H", "isotope": "17O", "quadrupole_coupling_size_MHz": 8.2, "highest_NQR_line_MHz": 2.2}, "O4": {"Vzz_1e21_V_per_m2": 8.76, "asymmetry": 0.51, "Vzz_axis": "towards a neighbouring P", "isotope": "17O", "quadrupole_coupling_size_MHz": 5.42, "highest_NQR_line_MHz": 1.56}, "O5": {"Vzz_1e21_V_per_m2": 8.3, "asymmetry": 0.09, "Vzz_axis": "towards a neighbouring P", "isotope": "17O", "quadrupole_coupling_size_MHz": 5.14, "highest_NQR_line_MHz": 1.54}, "O6": {"Vzz_1e21_V_per_m2": 7.75, "asymmetry": 0.26, "Vzz_axis": "towards a neighbouring P", "isotope": "17O", "quadrupole_coupling_size_MHz": 4.8, "highest_NQR_line_MHz": 1.42}, "O7": {"Vzz_1e21_V_per_m2": 8.3, "asymmetry": 0.16, "Vzz_axis": "towards a neighbouring P", "isotope": "17O", "quadrupole_coupling_size_MHz": 5.14, "highest_NQR_line_MHz": 1.53}, "O8": {"Vzz_1e21_V_per_m2": 11.0, "asymmetry": 0.96, "Vzz_axis": "at 33° to the line to its nearest atom, an H", "isotope": "17O", "quadrupole_coupling_size_MHz": 6.83, "highest_NQR_line_MHz": 1.82}}}, "structure": {"cell": {"a": 5.451, "b": 6.914, "c": 11.367, "alpha": 72.32, "beta": 82.56, "gamma": 77.57}, "sites": [["Yb", "2i", 0.134, 0.2493, 0.0954], ["H", "2i", -0.0541, 0.7541, 0.5501], ["H", "2i", 0.0883, 0.6842, 0.3657], ["H", "2i", 0.1699, 0.0267, 0.5341], ["H", "2i", 0.4552, 0.8402, 0.3092], ["H", "2i", 0.2801, 0.2914, 0.7615], ["H", "2i", 0.4229, 0.2115, 0.4774], ["H", "2i", 0.3771, 0.4019, 0.6052], ["C", "2i", 0.3831, 0.5764, 0.2652], ["C", "2i", 0.5566, 0.6882, 0.3043], ["P", "2i", 0.2887, 0.7207, 0.108], ["P", "2i", 0.4634, 0.6917, 0.7177], ["O", "2i", 0.1618, 0.5541, 0.3472], ["O", "2i", 0.1377, 0.9271, 0.1202], ["O", "2i", 0.1213, 0.1724, 0.5297], ["O", "2i", 0.1175, 0.6027, 0.0674], ["O", "2i", 0.209, 0.7104, 0.7851], ["O", "2i", 0.3491, 0.1986, 0.2543], ["O", "2i", 0.474, 0.2612, 0.9766], ["O", "2i", 0.4153, 0.7802, 0.5741]], "relaxed_in": "r²SCAN+rVV10", "starting_structure": "a measured one from the Crystallography Open Database"}, "ground_state": {"method": "r²SCAN+rVV10", "program": "dft", "energy_above_hull_meV_per_atom": 128, "magnetic_order": "ferromagnetic", "kind_of_order_is_decided_in_this_method": false}, "notes_on_the_results": {"notes": ["In 10²¹ V/m², Vzz comes out as −7.5 (asymmetry 0.07) at Yb. That isn't given as a value, since the f shell may be partly filled, and this calculation can't be relied on for which of its orbitals are filled.", "By Löwdin's projections, O1's p orbital along the axis of Vzz holds 1.92 electrons, and the two across it 1.49 each on average; O3's p orbital along the axis of Vzz holds 1.89 electrons, and the two across it 1.57 each on average; O8's p orbital along the axis of Vzz holds 1.47 electrons, and the two across it 1.79 each on average. These counts move charge from anions to cations, so they compare only between sites with like neighbours, and to about 0.03 electron. In our tests such counts followed large changes of a gradient, but not always those of about 10%.", "Where the asymmetry is near 1, Vzz's sign and axis say little.", "The remaining notes are on the crystal's structure and ground state.", "The crystal's relaxation moved far from the starting structure.", "The magnetic order is undecided, since the lowest states are too close to rank with confidence.", "The gap depends on the order: in r²SCAN+rVV10 and on the same k-points, another state, with opposed spins and no net moment, has a gap that is 0.06 eV wider."]}, "run_times": {"this_property": ["r²SCAN+rVV10 single point with electric field gradients (40 atoms, 144 k-points, spin-polarised): 3.0 min on 16 vCPUs (AMD EPYC).", "r²SCAN+rVV10 single point (40 atoms, 144 k-points, spin-polarised): 3.5 min on 16 vCPUs (AMD EPYC).", "Together these used 1.7 vCPU-hours."]}}